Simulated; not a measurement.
{"what": "Modifying a surface, as before an etch: added HF, on a rearranged form of fluorinated wurtzite ZnO(10-10), with F", "coverage": "8 HF molecules in the cell, which is 6.0 per nm², or 1 for each (1×1) cell of the unreconstructed face", "series": "The coverage changes, through 1, 2, 4, 6 and 8 in the cell.", "method": "Plane-wave PAW DFT in our DFT code, with a smooth cutoff centred on 570 eV, a Γ-centred 2×2 mesh, a dipole correction, and Gaussian smearing of 0.02 eV, extrapolated to zero. Slabs and gases were relaxed in r²SCAN+rVV10. RPBE, rev-vdW-DF2 and HSE06 are single points on the r²SCAN+rVV10 structures and lattice, and of those only rev-vdW-DF2 has dispersion. The cell keeps the untreated lattice, so a modified layer can be strained. Energies have no zero-point, thermal or spin–orbit terms, and none is a barrier. Each slab's energy had a search for lower electronic states, spin-polarised ones included (a lighter one in HSE06). Each gas is the lowest of a few shapes, in each functional's own lowest spin, which needn't be the measured ground state.", "starting_surface": "Zn₆₄F₃₂O₄₈, over 134.1 Å². The slab was cut from the bulk crystal, with 4 bilayers, of which the lowest 2 are held. Some of the top layer's O were each exchanged for two F, at places that were sought with the learned potential PET-MAD and ranked in r²SCAN+rVV10. That layer is an oxyfluoride, with about a quarter of the F below the surface. Its back has the same ending, which is held too. All that, and any count in its name, describes the surface as it was first made. A further search with nothing added, on learned potentials and then in DFT, found a rearranged form, which is the start here. Its energy against the first, in eV a cell, is -1.62 in r²SCAN+rVV10, -2.11 in RPBE and -1.62 in rev-vdW-DF2. Back bonds broken: 16 Zn–F and 8 Zn–O. New ones: 8 Zn–F and 12 Zn–O. Atoms other than H, N, O, S and halogens that lie over 1.2 Å from the first places that they best match: 4 Zn (up to 3.6 Å; 2 lifted, by up to 1.5). Its top, from which heights count, lies 0.9 Å above the first form's. A real surface needn't have this form.", "search": "Basin hopping with short anneals, on the learned potentials PET-MAD-XS and PET-MAD-S (1.6), which have no spin, tried 17,729 structures, with the added atoms on the surface, in its bonds and beneath it. From the lowest, 200 more were tried on another learned potential. The lowest from a search that began on the surface as it was first made was a start and a candidate too. The lowest structures at a neighbouring coverage (after a further search) were also tried here, first on a learned potential. The surface's own atoms could move, but none was added or lost. A structure didn't count if a molecule had come off (but for a hydride that hydrogen bonds hold), if two like added atoms had bonded, if one lay among the held atoms, or if it stood over 6 Å above the starting top. DFT calculated 21 of them and relaxed 14, with PET-MAD-S choosing the optimiser's steps. The lowest in this cell needn't be the real surface's form, nor one that it can reach.", "known_errors": "This surface's values haven't been checked against measurements. On elemental metals, r²SCAN+rVV10 overbound 14 measured adatoms by a mean 12% of their bonds (0.41 eV), and RPBE erred by 5%. Against nine measured enthalpies of reactions among main-group gases, the bare electronic energies were off by a mean 2% (0.16 eV) in r²SCAN+rVV10, 8% in RPBE, 5% in rev-vdW-DF2 and 2% in HSE06. Against four of tungsten's fluorides, which also lack spin–orbit coupling, r²SCAN+rVV10 overbound by a mean 7% (0.9 eV). Removal energies haven't been checked against measurements, and aren't etch rates. They can jump by several eV between coverages, with how well the hole heals. Of about 1,600 whose remaining atoms another calculation also reached, a fifth were over 10% lower with the rest in its lowest known form. RPBE's removal energies can be far below the others'. In one test each on Si, TiN and HfO₂, relaxing the slabs in RPBE at its own volume raised them by 1, 5 and 19% (up to 0.65 eV), which closed under a fifth of that difference. A second search, twice as hard and from another seed, ended over 0.05 eV a cell above or below the first in 3 of 78 plain overlayers, and in 33 of 76 rebuilt layers. Those 33 differed by a median 3% of the mean reaction energy (0.04 eV), and four by over 10%. On the same structures and one k-point, VASP differed from our DFT code by a mean 0.7% in both 173 reaction energies (0.01 eV) and 100 removal energies (0.03 eV). Lower structures can still have been missed. A rebuilt layer's shift of levels depends on the structure that its search ended in, which all the methods share. In 76 such layers a second search moved it by a mean 22% (0.24 eV) in r²SCAN+rVV10, and by up to 2 eV, with a change of sign. It moved 78 plain overlayers' shifts by a mean 4%, and seven of those by 0.05 to 0.5 eV.", "lowest_structure_in_r²SCAN+rVV10": "Back bonds broken in the cell: 24 (8 of them to the starting surface's bridging OH, NHₓ or F). Added atoms that lie beneath a neighbour, other than H on N, O or a halogen: 4. Atoms other than H, N, O, S and halogens that lie over 1.2 Å from the starting places that they best match: 8 Zn (up to 3.8 Å; 3 lifted by over 1.5 Å, and at most 1.6). With so many moved, another matching of the atoms could give far fewer broken and new bonds. Still whole: 0 of the 8 HF. New bonds among the surface's own atoms: 21 Zn–F and 6 Zn–O. These changes count from the rearranged start. Of the back bonds of the surface as it was first made it breaks fewer (12), so some may only undo that rearrangement.", "reaction_energies_eV (negative is downhill)": [{"reaction": "HF(g) → HF(surface, split or whole)", "mean_from_the_starting_surface": {"r²SCAN+rVV10": -1.32, "RPBE": -0.33, "rev-vdW-DF2": -0.95, "HSE06": -0.82}, "methods_on_its_sign": "they agree", "mean_from_6_to_8_in_the_cell": {"r²SCAN+rVV10": -1.7, "RPBE": -0.76, "rev-vdW-DF2": -1.32, "HSE06": -1.28}}], "taking_off_an_atom": {"about": "The energy to take one atom of the surface into the gas, alone or with ligands from within 5 Å. PET-MAD-S ranked up to 12 unlike atoms that have enough within that reach, mostly with only their own and the nearest others, and DFT relaxed what the easiest of those left behind. That had no further search, so each value is an upper bound on its reaction's energy in this cell. A lone atom was taken from a modified site. Bonds and moves are net changes, since a like atom can drop into the hole. Only these products were tried.", "from_this_surface": [{"leaves_as": "ZnF₂(g)", "its_unpaired_electrons_in_r²SCAN+rVV10": 0, "energy_eV": {"r²SCAN+rVV10": 3.88, "RPBE": 1.5, "rev-vdW-DF2": 2.9, "HSE06": 2.84}, "methods_on_the_sign": "they agree", "bonds_cut": {"Zn–F": 5}, "net_bonds_gained_by_the_rest": {"Zn–F": 1, "Zn–O": -1}, "its_ligands": "It had 2 of its 2 ligands already.", "atoms_tried": 12, "largest_move_of_the_rest_Å": 0.53}, {"leaves_as": "H₂O(g)", "its_unpaired_electrons_in_r²SCAN+rVV10": 0, "energy_eV": {"r²SCAN+rVV10": 2.3, "RPBE": 1.35, "rev-vdW-DF2": 2.0, "HSE06": 1.89}, "methods_on_the_sign": "they agree", "bonds_cut": {"Zn–O": 2, "O–H": 1}, "net_bonds_gained_by_the_rest": {"Zn–O": -1}, "its_ligands": "It had 1 of its 2 ligands, and took 1 from other atoms.", "atoms_tried": 4, "largest_move_of_the_rest_Å": 0.62}]}, "the_modified_layer": {"about": "All in r²SCAN+rVV10, as means over each group. For the surface's own atoms, two numbers are the values before and after the modification. Bonds are judged by distance. A back bond joins two of the starting surface's atoms, other than H and terminal groups, and counts as broken once it's 25% longer or another atom has gone into it. ICOHP (more negative for a stronger covalent bond, and not a bond energy) and the bond order ICOBI come from our DFT code's own, still provisional projection, and compare only between bonds of the same elements. Bader's charges are left out where their basins are in doubt. Löwdin's depend on the projection, and show only trends. The starting surface already has atoms like the added ones, so which count as added, here and in the structure, goes only by matching their places, and differs from the net change. That also counts any contact that has only slipped across our limit for a bond, with hardly a move.", "added_atoms": [{"atoms": "4 F, bonded to 3 Zn, with at least one of those over 0.6 Å above it", "height_over_those_Å": -0.56, "Bader_charge_e": -0.79, "Löwdin_charge_e": -0.72, "F–Zn": {"length_Å": 2.136, "range_Å": [1.97, 2.36], "ICOHP_eV": -1.01, "ICOBI": 0.11}}, {"atoms": "2 F, bonded to 3 Zn", "height_over_those_Å": 0.93, "Bader_charge_e": -0.77, "Löwdin_charge_e": -0.72, "F–Zn": {"length_Å": 2.068, "range_Å": [1.98, 2.15], "ICOHP_eV": -1.19, "ICOBI": 0.13}}, {"atoms": "2 F, bonded to 2 Zn", "height_over_those_Å": 0.84, "Bader_charge_e": -0.76, "Löwdin_charge_e": -0.72, "F–Zn": {"length_Å": 1.944, "ICOHP_eV": -1.62, "ICOBI": 0.18}}, {"atoms": "8 H, bonded to 1 O", "height_over_those_Å": 0.82, "Bader_charge_e": 0.62, "Löwdin_charge_e": 0.41, "H–O": {"length_Å": 0.97, "ICOHP_eV": -9.49, "ICOBI": 0.76}}], "net_change_in_the_count_of_F_atoms, by_their_bonds_to_atoms_other_than_H": {"F with 2": -11, "F with 3": 19}, "lowest_and_highest_added_atom_over_the_starting_top_Å": [-4.77, -0.4], "mean_distance_to_the_nearest_like_added_atom_Å": {"F": 2.71, "H": 4.31}, "the_surface's_atoms": [{"atoms": "6 O, bonded to 1 H of the added atoms", "rise_Å": 0.27, "Bader_charge_e": [-1.29, -1.26], "change_of_Löwdin_charge_e": 0.26, "back_bonds_an_atom": {"before": 4.0, "kept": 2.8, "broken": 1.2}, "kept_back_bonds": {"to": "Zn", "length_Å": [1.963, 2.009], "ICOHP_eV": [-2.06, -1.77], "ICOBI": [0.26, 0.215]}}, {"atoms": "2 lifted O, bonded to 1 H of the added atoms", "rise_Å": 2.1, "Bader_charge_e": [-1.28, -1.24], "change_of_Löwdin_charge_e": 0.27, "back_bonds_an_atom": {"before": 4.0, "kept": 1.5, "broken": 2.5, "new": {"Zn": 1.0}}, "kept_back_bonds": {"to": "Zn", "length_Å": [1.956, 1.949], "ICOHP_eV": [-2.06, -2.09], "ICOBI": [0.261, 0.261]}}, {"atoms": "5 Zn, bonded to 1 F of the added atoms", "rise_Å": -0.69, "Bader_charge_e": [1.36, 1.4], "change_of_Löwdin_charge_e": -0.01, "back_bonds_an_atom": {"before": 4.0, "kept": 3.0, "broken": 1.0, "new": {"F": 0.8, "O": 0.2}}, "kept_back_bonds": {"to": "F, O", "length_Å": [1.946, 2.009], "ICOHP_eV": [-1.93, -1.72], "ICOBI": [0.235, 0.213]}}, {"atoms": "3 Zn, bonded to 2 F of the added atoms", "rise_Å": 0.3, "Bader_charge_e": [1.34, 1.45], "change_of_Löwdin_charge_e": 0.04, "back_bonds_an_atom": {"before": 4.0, "kept": 3.0, "broken": 1.0, "new": {"F": 0.7, "O": 0.3}}, "kept_back_bonds": {"to": "F, O", "length_Å": [1.943, 2.064], "ICOHP_eV": [-1.97, -1.51], "ICOBI": [0.239, 0.185]}}, {"atoms": "1 lifted Zn, bonded to 2 F of the added atoms", "rise_Å": 1.55, "Bader_charge_e": [1.34, 1.46], "change_of_Löwdin_charge_e": 0.05, "back_bonds_an_atom": {"before": 4.0, "kept": 1.0, "broken": 3.0, "new": {"F": 2.0}}, "kept_back_bonds": {"to": "O", "length_Å": [1.935, 1.937], "ICOHP_eV": [-2.19, -2.27], "ICOBI": [0.274, 0.287]}}, {"atoms": "3 Zn, bonded to 3 F of the added atoms", "rise_Å": 0.73, "Bader_charge_e": [1.34, 1.46], "change_of_Löwdin_charge_e": 0.05, "back_bonds_an_atom": {"before": 4.0, "kept": 2.0, "broken": 2.0, "new": {"F": 0.7}}, "kept_back_bonds": {"to": "F, O", "length_Å": [1.937, 2.006], "ICOHP_eV": [-2.0, -1.75], "ICOBI": [0.245, 0.213]}}], "broken_back_bonds_in_the_cell": 24}, "levels_eV": {"about": "The edges are the highest filled and lowest empty levels on the mesh, from the vacuum over the top face. The whole slab's are often states of its untreated back, so the upper half's take only levels with a third or more of their weight above about the starting slab's middle, and can jump by 1 eV or more as a level crosses that share. They are a thin slab's, which may be surface states, and aren't the bulk's ionisation energy or electron affinity.", "edges": {"r²SCAN+rVV10": {"before": {"whole_slab": [-7.62, -5.79], "upper_half": [-7.69, -5.79]}, "after": {"whole_slab": [-7.07, -5.09], "upper_half": [-7.23, -5.09]}}, "HSE06": {"before": {"whole_slab": [-8.55, -5.43], "upper_half": [-8.67, -5.43]}, "after": {"whole_slab": [-7.99, -4.71], "upper_half": [-8.21, -4.71]}}}, "rise_of_the_vacuum_level_over_the_held_atoms'_potential": {"r²SCAN+rVV10": -0.55, "RPBE": -0.53, "rev-vdW-DF2": -0.55, "HSE06": -0.56}}, "other_structures": {"others_that_r²SCAN+rVV10_relaxed_to_within_0.01_to_0.2_eV_a_cell": 5, "some_with_other_sites_or_bonds (which needn't be the next lowest)": [{"r²SCAN+rVV10_energy_above_this_one_eV_a_cell": 5.08, "added_atoms": "8 H bonded to 1 F; 6 F bonded to 1 H and 1 Zn; 2 F bonded to 1 H. Broken bonds of the surface's own: 0. New ones: 2."}]}, "structure": {"about": "Relaxed in r²SCAN+rVV10, in Cartesian Å, and without its 72 deepest atoms.", "cell": [[12.903, 0.0, 0.0], [0.0, 10.392, 0.0], [0.0, 0.0, 32.0]], "added": ["H 10.80 6.65 15.36", "H 5.32 5.93 14.98", "H 5.43 0.48 14.74", "H 12.89 4.47 14.72", "F 1.75 6.18 14.35", "F 8.03 6.24 14.35", "F 9.65 3.39 14.32", "F 6.45 3.80 14.07", "F 4.59 4.21 12.28", "F 1.98 4.46 12.26", "F 3.16 1.83 12.06", "F 9.68 1.92 12.06", "H 9.69 9.89 11.01", "H 9.76 4.69 11.01", "H 3.25 9.89 11.00", "H 3.19 4.69 10.98"], "others": ["O 11.08 6.29 14.51", "O 4.66 1.02 14.50", "F 8.15 1.04 14.37", "F 9.56 8.60 14.37", "F 3.15 3.35 14.34", "F 11.20 1.04 14.31", "F 3.23 8.52 14.31", "F 1.59 0.96 14.26", "O 4.90 6.10 14.13", "F 0.01 9.02 13.99", "F 6.42 9.14 13.97", "O 12.89 3.92 13.93", "Zn 3.20 0.04 13.76", "Zn 9.67 0.06 13.74", "Zn 9.62 5.29 13.73", "Zn 3.27 5.19 13.68", "Zn 4.96 2.56 13.41", "Zn 1.49 2.67 13.34", "Zn 11.38 2.72 13.34", "Zn 11.40 7.79 13.32", "Zn 1.52 7.81 13.32", "Zn 7.97 2.66 13.32", "Zn 7.96 7.89 13.30", "Zn 4.94 7.86 13.29", "Zn 6.37 5.25 12.48", "Zn 0.01 0.02 12.44", "F 11.01 9.58 12.37", "F 8.28 4.47 12.36", "F 1.90 9.58 12.33", "Zn 0.01 5.16 12.31", "F 8.36 9.68 12.31", "F 10.92 4.53 12.30", "F 4.55 9.61 12.29", "Zn 6.45 10.38 12.24", "O 0.01 7.08 12.19", "O 6.48 1.90 12.19", "O 12.87 1.94 12.19", "O 6.49 7.17 12.15", "F 9.66 7.12 12.06", "F 3.26 7.04 12.04", "O 12.90 9.75 10.41", "Zn 6.44 2.63 10.41", "O 6.44 4.58 10.40", "Zn 0.01 7.79 10.40", "Zn 0.00 2.56 10.37", "O 12.89 4.53 10.36", "Zn 6.47 7.76 10.34", "O 6.45 9.73 10.32", "Zn 3.23 2.49 10.21", "Zn 9.69 7.69 10.17", "Zn 9.68 2.49 10.17", "Zn 3.23 7.69 10.17", "O 9.69 9.70 10.05", "O 9.68 4.50 10.05", "O 3.23 9.70 10.04", "O 3.23 4.50 10.02", "Zn 7.94 5.18 9.38", "Zn 1.48 10.38 9.37", "Zn 1.48 5.19 9.36", "Zn 7.95 0.02 9.35", "Zn 11.43 10.37 9.35", "Zn 4.97 5.18 9.35", "O 4.88 1.96 9.34", "O 8.02 1.97 9.34", "Zn 11.42 5.19 9.34", "O 1.58 7.15 9.33", "O 11.34 7.15 9.33", "Zn 4.96 0.01 9.33", "O 1.59 1.95 9.33", "O 11.32 1.94 9.32", "O 4.87 7.14 9.32", "O 8.05 7.14 9.31"]}, "run_times": ["r²SCAN+rVV10 relaxation of the starting surface in our DFT code, with other functionals' single points, 2 runs (144 atoms): 1,115 to 1,361 s each on 16 vCPUs (AMD EPYC, Intel Xeon).", "r²SCAN+rVV10 relaxations of a gas in our DFT code, with other functionals' single points, 3 runs (2 to 3 atoms): 800 to 1,851 s each on 8 vCPUs (AMD EPYC, Intel Xeon).", "relaxations with the treatment undone, on the learned potential PET-MAD-S (1.6): 34 s on 16 vCPUs (Intel Xeon Platinum 8488C).", "HSE06 single points in our DFT code, from r²SCAN+rVV10's states, 2 runs (144 to 160 atoms): 53 to 145 s each on one H100.", "basin hopping on the learned potentials PET-MAD-XS and PET-MAD-S (1.6), 3 runs (160 atoms): 5,502 to 11,351 s each on 16 vCPUs (AMD EPYC, Intel Xeon).", "random changes to structures, with no calculation: 9 s on 4 vCPUs (AMD EPYC).", "relaxations with a learned potential, and not DFT, 2 runs (160 atoms): 3 to 21 s each on one shared H100.", "r²SCAN+rVV10 relaxations of a coverage's candidates in our DFT code, with other functionals' single points (160 atoms): 6,842 s on 16 vCPUs (Intel Xeon 6975P-C).", "r²SCAN+rVV10 relaxations of the surfaces that products leave behind, in our DFT code, with other functionals' single points (157 atoms): 3,556 s on 16 vCPUs (Intel Xeon 6975P-C)."]}